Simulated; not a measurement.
{"formula": "Fr2MoOCl5", "space_group": "I4mm", "property": "a calculation that gave no result", "of": {"calculation": "magnetocrystalline anisotropy", "settings": {"functional": "r2SCAN", "self-consistent": false}}, "method": {"name": "magnetocrystalline anisotropy, for the crystal as relaxed in r²SCAN+U+rVV10 (U = 2.7 eV on Mo)", "program": "dft"}, "notes": ["The remaining notes are on the crystal's structure and ground state.", "Nearly all the compounds of Fr from which the hull is built are copies of like elements' compounds, so a missing competing phase is likelier than usual.", "r²SCAN+U+rVV10 can choose the wrong magnetic order, or give one to a crystal that really has none.", "A U can give moments to a compound with one d electron that really has none, as it does the metal SrVO₃, and VO₂, whose ions really pair."], "caution": "The crystal's structure or ground state is in some doubt; see the notes after the results.", "structure": {"cell": {"a": 7.203, "c": 10.42}, "sites": [["Fr", "4b", 0, 0.5, 0], ["Mo", "2a", 0, 0, 0.2306], ["O", "2a", 0, 0, 0.0693], ["Cl", "2a", 0, 0, 0.4767], ["Cl", "8c", 0.2361, 0.2361, 0.2508]], "relaxed_in": "r²SCAN+U+rVV10 (U = 2.7 eV on Mo)", "starting_structure": "a guess, made by putting other elements into another crystal's structure, with its cell estimated from like compounds, by learned potentials and a fit to DFT's volumes"}, "ground_state": {"method": "r²SCAN+U+rVV10", "program": "dft", "energy_above_hull_meV_per_atom": 0, "magnetic_order": "antiferromagnetic"}, "notes_on_the_results": {"notes": ["The anisotropy is not settled, since the spins' response to spin–orbit coupling could not be solved in second variation. Self-consistent runs, which don't need that response, weren't made.", "The remaining notes are on the crystal's structure and ground state.", "The spins lie 7.2 Å or more apart and hardly couple, so they would be paramagnetic at all but the lowest temperatures.", "The gap in r²SCAN+U+rVV10 may be too narrow, but a U on Mo or W can also open a gap in a crystal that is really a metal."]}, "run_times": {"this_calculation": ["r²SCAN single point with force-theorem magnetic anisotropy, stopped by an error (18 atoms, 32 k-points, spin-polarised): 3.4 min on 16 vCPUs (Intel Xeon).", "r²SCAN single point (18 atoms, 32 k-points, spin-polarised): 90 s on 4 vCPUs (Intel Xeon).", "pymatgen, Ewald sums of magnetic dipoles: 1 s on 4 vCPUs (AMD EPYC).", "Together these used 61 vCPU-minutes."]}}